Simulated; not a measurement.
{"formula": "La4SbTe2S", "space_group": "P2/m", "property": "plasma frequency and Fermi velocity", "method": {"name": "r²SCAN+rVV10", "program": "The DFT code and BoltzTraP2 26.3.1", "known_error": "In our tests on 28 metals, its plasma frequencies missed the measured ones by 13% in the median and were mostly too high, most of all in the magnets Fe and FeSn, at 1.7 and 2.6 times the measured."}, "notes": ["BoltzTraP2 interpolated the bands from 1664 irreducible k-points. The sums over the Fermi surface are at 300 K, without spin–orbit coupling. The plasma frequency is Drude's, unscreened. All electrons are taken to have one mean free path λ, which isn't calculated. Correlations that make electrons heavier are left out."], "values": {"plasma_frequency_eV": 2.83, "rms_fermi_velocity_1e5_m_per_s": 4.5, "resistivity_times_mean_free_path_1e-16_ohm_m2": 29.1, "lowest_plasma_frequency_eV": 2.46, "highest_plasma_frequency_eV": 3.0, "resistivity_times_mean_free_path_along_best_axis_1e-16_ohm_m2": 25.8, "resistivity_times_mean_free_path_along_worst_axis_1e-16_ohm_m2": 38.7}, "structure": {"cell": {"a": 7.737, "b": 4.446, "c": 7.848, "beta": 108.97}, "sites": [["La", "2m", 0.2741, 0, 0.7785], ["La", "2n", 0.2597, 0.5, 0.2318], ["Sb", "1a", 0, 0, 0], ["Te", "1f", 0, 0.5, 0.5], ["Te", "1g", 0.5, 0, 0.5], ["S", "1e", 0.5, 0.5, 0]], "relaxed_in": "r²SCAN+rVV10", "starting_structure": "a calculated one from the Alexandria database"}, "ground_state": {"method": "r²SCAN+rVV10", "program": "dft", "energy_above_hull_meV_per_atom": 38, "magnetic_order": "none"}, "notes_on_the_results": {"notes": ["The plasma frequency is 3.00 eV along b, 2.99 at 10° from [10−1] and 2.46 at 9° from [101], with a root mean square of 2.83. On their own k-mesh, these sums have 0.48 states per eV and atom at the Fermi level.", "The resistivity times λ is 25.8 × 10⁻¹⁶ Ω m² at 8° from [10−1], 26.1 along b and 38.7 at 7° from [101], with a harmonic mean of 29.1."]}, "run_times": {"this_property": ["r²SCAN+rVV10 single point with band energies, 7 runs (8 atoms, 168 k-points): from 13 s (bands at 91 k-points) to 52 s (bands at 1,664 k-points) on 16 vCPUs (AMD EPYC), summing to 2.8 min.", "BoltzTraP2, band interpolation and Boltzmann transport, 4 runs (8 atoms, 4 bands): from 2 s (91 irreducible k-points) to 14 s (1,664 irreducible k-points) on 4 vCPUs (AMD EPYC), summing to 23 s.", "Together these used 46 vCPU-minutes."]}}